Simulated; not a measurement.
{"material": "amorphous Ge₂₄Se₆₅Te₁₁", "family": "selector and phase-change alloys", "design": {"base": "Se", "second": "Te", "second_percent": 11, "third": "Ge", "third_percent": 24, "fourth": null, "fourth_percent": 0}, "nominal_atomic_percent": {"Ge": 24.0, "Se": 65.0, "Te": 11.0}, "method": "A learned potential (a NEP) cooled 6 melts of about 100 atoms (starting temperature 1200 K) at 0.7 K/ps, under 0.3 GPa, and another, PET-MAD, annealed them. r²SCAN+rVV10 then relaxed each glass's atoms and volume at 0 K. The melts were cooled under a load, which was chosen to bring six trial glasses near their measured densities. So fast a quench leaves more disorder than a real glass has, and the composition may really crystallise or unmix. VASP then calculated the cells in r²SCAN+rVV10 at one k-point, without spin. A learned potential proposes how the ions follow a strain or a field, and directions in which it slides are pinned. That can leave one cell's modulus a fifth too high. The moduli are Voigt's averages, an upper bound. Neighbours are counted within 0.4 Å of the sum of their covalent radii but not across four-membered rings, and their means are over the atoms. The mean bond length averages each kind of bond's median. The formation energy is from the elements' crystals and molecules, with no correction. The electrons' responses are plain r²SCAN's. The spectrum is of independent electrons on a finer mesh, with the empty bands raised by HSE06's shift. Tauc's line is fitted where α is 100,000 to 400,000 per cm. The index is at 1550 nm, from that spectrum alone. The index leaves out the defects' absorption, below the Tauc gap or under 0.25 eV in r²SCAN. A nearly gapless cell's index can be a fifth from the others'.", "check_against_measurements": {"summary": "Against measurements on chalcogenide films and glasses, this method's mean error, and its root-mean-square error in a change, were: density 3% low and 4% (32 cases, and 1 with no value); Young's modulus 14% low and 20% (32 cases); index 7% high and 11% (18 cases); dielectric constant κ 4% high and 24% (8 cases, and 2 with no value); Tauc gap 22% low and 29% (27 cases). Over amorphous materials of all sorts, they were 1% high and 2% for 50 bond lengths, and 1% high and 13% for 53 coordination numbers. Between like materials the Tauc gap did no better than predicting no change. There were too few cases to judge dielectric constant κ. No formation energy or thermal conductivity was compared.", "properties": {"density": {"bar": "met", "least_change_taken_as_resolved": "10%"}, "Young's modulus": {"bar": "missed, with an error in a change of 20%, against a bar of 13% and 44% for predicting no change", "least_change_taken_as_resolved": "22%"}, "refractive index": {"bar": "missed, with an error in a change of 11%, against a bar of 3.5% and 22% for predicting no change", "least_change_taken_as_resolved": "13%"}, "mean bond length": {"bar": "missed, with an error in a change of 2.7% among films, against a bar of 2% and 22% for predicting no change", "least_change_taken_as_resolved": "4%"}, "mean coordination number": {"bar": "missed, with an error in a change of 13% (15% among films), against a bar of 10% and 69% for predicting no change", "least_change_taken_as_resolved": "17%"}}, "failed": {"Tauc gap, between like materials": "an error in a change of 29%, against a bar of 9% and 24% for predicting no change"}}, "remarks": ["Tauc's line is fitted to the cells' mean r²SCAN spectrum of independent electrons, raised by that much, where α is 100,000 to 400,000 cm⁻¹."], "density_g_per_cm3": {"mean": 4.344, "standard_error": 0.026, "cells": 6}, "youngs_modulus_gpa": {"mean": 13.899, "standard_error": 0.432, "cells": 6}, "refractive_index": {"mean": 2.633, "standard_error": 0.027, "cells": 4}, "static_dielectric_constant": {"mean": 9.725, "standard_error": 0.288, "cells": 4}, "tauc_gap_ev": {"mean": 1.469, "standard_error": 0.02, "cells": 4}, "mean_coordination": {"mean": 2.51, "standard_error": 0.009, "cells": 6}, "mean_bond_length_angstrom": {"mean": 2.416, "standard_error": 0.002, "cells": 6}, "formation_energy_ev_per_atom": {"mean": -0.129, "standard_error": 0.002, "cells": 6}, "neighbours": {"Ge": {"Se": {"number": 3.875, "median_distance_angstrom": 2.38}, "Te": {"number": 0.111, "median_distance_angstrom": 2.613}}, "Se": {"Ge": {"number": 1.431, "median_distance_angstrom": 2.38}, "Se": {"number": 0.338, "median_distance_angstrom": 2.359}, "Te": {"number": 0.249, "median_distance_angstrom": 2.568}}, "Te": {"Ge": {"number": 0.242, "median_distance_angstrom": 2.613}, "Se": {"number": 1.47, "median_distance_angstrom": 2.568}, "Te": {"number": 0.485, "median_distance_angstrom": 2.791}}}, "spectrum": {"note": "Near and below the gap it includes the defect states that so fast a quench leaves.", "photon_energy_ev": [0.5, 1.0, 1.5, 2.0, 2.5, 3.0, 3.5, 4.0, 4.5], "epsilon_2": [0.0, 0.013, 0.273, 1.677, 4.122, 6.05, 6.842, 6.345, 5.763]}, "notes_on_the_results": {"remarks": ["HSE06's highest filled and lowest empty levels at Γ, which may be a defect's, lie 1.67, 1.11, 1.35, 1.48 eV apart in the cells. It puts the six levels on each side of the gap 0.54 eV further apart, on average, than r²SCAN does.", "The cells' own indices are 2.616, 2.654, 2.569, 2.693, and those cells' mean density is 4.354 g/cm³."]}, "run_times": ["melt and quench on a learned NEP in LAMMPS, and an anneal on PET-MAD-S 1.6, 6 runs (100 atoms): 1,053 to 1,115 s each on 4 vCPUs (AMD EPYC).", "r²SCAN+rVV10 relaxation in VASP, 6 runs (100 atoms): 324 to 1,462 s each on 16 vCPUs (AMD EPYC, Intel Xeon).", "r²SCAN response to a field in VASP, 4 runs (100 atoms): 1,225 to 3,462 s each on 16 vCPUs (AMD EPYC, Intel Xeon).", "r²SCAN+rVV10 force constants in VASP, 4 runs (100 atoms): 399 to 674 s each on 16 vCPUs (AMD EPYC, Intel Xeon).", "r²SCAN+rVV10 elastic constants in VASP, 6 runs (100 atoms): 802 to 1,593 s each on 16 vCPUs (AMD EPYC, Intel Xeon).", "HSE06 levels in VASP, 4 runs (100 atoms): 170 to 235 s each on 16 vCPUs (Intel Xeon).", "r²SCAN optical spectrum in VASP, 4 runs (100 atoms): 366 to 713 s each on 16 vCPUs (Intel Xeon)."]}